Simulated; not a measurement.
{"step": "Hf(NH3)Cp2Cl* → Hf(HCl)(NH2)Cp2*", "abbreviations": {"Cp": "cyclopentadienyl, C5H5"}, "face": "HfN(100)", "about": "Part of a network of reactions for the thermal atomic layer deposition of HfN on itself. The slab was cut from the crystal at rev-vdW-DF2's lattice (a = 4.529 Å), and is 6.9 Å thick, with its lowest 50% of atoms held and Hf and N outermost. In rev-vdW-DF2 it had the lowest surface energy of 6 endings with the film's own formula, of 6 low-index faces that aren't polar, each in its smallest cell. In rev-vdW-DF2's tests of this slab with Cl, CO and an adatom, a finer k-mesh than the energies' moved an energy of adsorption by up to 0.02 eV (1.1%), a wider cell (where the site was the same) by 0.01 eV (0.6%), and more held layers by 0.07 eV (3.0%), where the percentages are of those energies' mean size. Its low work function can bring the program's warning of density in the vacuum, but 7.5 Å more vacuum moved the energies of NH₃, NH₂ and Br by at most 0.001 eV (0.1% of their binding). Vibrations are taken on a rigid slab, so by the reduced mass the stretch of a bond to one of its N, other than H's, can be a quarter or more too low.", "method": "Plane-wave PAW DFT in our DFT code. rev-vdW-DF2 made the structures and vibrations, from starts that learned potentials proposed, and r²SCAN+rVV10, optB88-vdW and RPBE are single points on those structures. optB88-vdW is close kin to rev-vdW-DF2, so their agreement shows little, and RPBE has no dispersion, so it binds large fragments too weakly. A star marks what is adsorbed. Each fragment is alone in its cell on a clean face, where a film that grows is crowded and rough. Energies are electronic, with no zero-point energy unless they say so. The slab is Hf60N60, with its lowest 60 atoms held, in a cell of 1.54 nm² by 27.5 Å, with a dipole correction. Its k-mesh is 2×2 shifted for structures and 3×3 shifted for energies, which are extrapolated from a Gaussian smearing of 0.2 eV. Each energy had a search for lower electronic states. rev-vdW-DF2's also tested for a magnet, and the other methods have spin only where it found one. Wavenumbers are with the slab held still, so by the reduced mass the stretch of a bond to one of its atoms is too low, by up to about half where that atom is much the lighter. Reactants and products are each at their lowest found, and apart, from runs that aren't among those timed here. Atoms count as bonded within 1.22 times the sum of their covalent radii plus 0.1 Å, and hollows of different stacking aren't told apart.", "search": "The learned potential PET-MAD began 36 scans and 80 guesses with the bonds half made, and refined the lowest, which it also tried at 24 other places. Another learned potential climbed from 32 copies of the lowest tops. DFT tried 1 of the lowest paths, and a lower one may exist. Moves between sites and conformers are taken to be faster than the step. One calculator jumped between all these structures, which is the likely cause of any warning on its trajectory's energy.", "known_errors": ["Against 15 barriers of small molecules on Ru, Rh, Ir and NiAl, derived from measurements (three are those of functionals that match molecular beams, one of them RPBE), the mean absolute error was 0.41 eV (46% of the mean size) in rev-vdW-DF2, 0.50 (55%) in r²SCAN+rVV10, 0.35 (39%) in optB88-vdW and 0.16 (18%) in RPBE. On average rev-vdW-DF2 put the 7 from the gas 0.56 eV (77%) too low, the 5 splittings on the surface 0.29 eV (31%) too low and the 3 recombinations 0.28 eV (22%) too high. In rev-vdW-DF2, 29 differences between them of over 0.2 eV (0.87 on average) were 58% off, and 86% had the right sign. So rev-vdW-DF2 missed our pass mark (0.2 eV and 25%, with differences under 50% off and 85% right in sign). RPBE met it. Trends between faces are barely tested. No measured case had a halogen, a precursor or a large ligand, or was on Mo or a silicide.", "In all 26 whole reactions that were checked against tabulated enthalpies (of metal halides, carbonyls and RuO₄), all four methods put the way from the gaseous precursor to the film too far uphill, by a mean 1.6 to 1.9 eV a molecule (47% to 57% of the mean size). Their spread doesn't show this error, and how it's shared among the steps is unknown.", "A random 162 steps were searched again on PET-MAD alone, about three times as hard and from another seed. In rev-vdW-DF2 its top was over 0.1 eV lower (about 14% of a typical barrier) in 24, and that much higher in 11. Only 10 of the lower ones were converged saddles that lead to the products, and those were at most 0.5 eV lower.", "As a test of the program alone, VASP made r²SCAN+rVV10 single points on the same structures for 1099 steps of smaller fragments without spin. Its barriers differed from our DFT code's by a mean 0.004 eV (0.6% of their mean size), and by at most 0.03."], "outcome": "On the lowest proposed path DFT couldn't converge this step's saddle, so the barrier is only an estimate, which may be too high or too low. The top is no stationary point: DFT relaxed it with its reacting coordinates held where PET-MAD's path was highest, and with springs on any other bond within the adsorbate that was about to part. Its distances from the slab were held too, as a first relaxation slid away from that point or was otherwise unsound. ", "in_rev-vdW-DF2": {"apart": {"Hf(NH3)Cp2Cl*": "C to 1 Hf; Cl to 1 Hf"}, "at_the_top": {"bonds_to_the_slab_Å": {"N23–Hf(s)": [2.43]}, "own_bonds_Å": {"Hf1–C2": 2.39, "Hf1–C4": 2.42, "C2–C4": 1.43, "Hf1–C6": 2.5, "C4–C6": 1.42, "Hf1–C8": 2.49, "C6–C8": 1.41, "Hf1–C10": 2.42, "C2–C10": 1.44, "C8–C10": 1.44, "Hf1–C12": 2.41, "Hf1–C14": 2.43, "C12–C14": 1.43, "Hf1–C16": 2.46, "C14–C16": 1.43, "Hf1–C18": 2.5, "C16–C18": 1.42, "Hf1–C20": 2.47, "C12–C20": 1.43, "C18–C20": 1.41, "Hf1–Cl22": 2.95, "Hf1–N23": 2.28, "Cl22–H26": 1.37}, "bader_charge_e": -0.32, "bader_charges_e": {"Hf1": 1.83, "C2": -0.18, "C4": -0.17, "C6": -0.13, "C8": -0.16, "C10": -0.23, "C12": -0.18, "C14": -0.16, "C16": -0.16, "C18": -0.13, "C20": -0.16, "Cl22": -0.45, "N23": -1.3}, "work_function_eV": {"clean": 2.87, "with_it": 2.69}, "d_band_centre_of_the_bonded_atoms_when_clean_eV": 1.44, "moment_of_the_cell_μB": 0.65, "largest_move_of_a_slab_atom_Å": 0.14, "wavenumbers_cm-1": "168i 10 22 28 34 45 53 68 88 101 109 132 140 167 251 259 273 280 306 314 386 469 507 543 561 571 576 589 663 679 707 723 737 753 780 800 810 817 829 834 840 847 883 952 959 979 991 1000 1033 1042 1050 1053 1100 1109 1228 1231 1321 1338 1358 1362 1397 1406 1410 1418 1463 1925 2983 3052 3090 3095 3130 3135 3144 3146 3152 3159 3242 3326"}}, "notes": ["Hf(HCl)(NH2)Cp2* has no energy, as it relaxed to Hf(NH2)Cp2Cl* + H*."], "run_times": ["a search for a fragment's poses with the learned potential PET-MAD (146 atoms): 1,272 s on 16 vCPUs (AMD EPYC).", "a search for a step's saddles with the learned potential PET-MAD (146 atoms): 2,732 s on 16 vCPUs (AMD EPYC).", "rev-vdW-DF2 search for a saddle and its ends in our DFT code, with the learned potential PET-MAD choosing the steps (146 atoms): 13,429 s on 16 vCPUs (Intel Xeon).", "rev-vdW-DF2 relaxation of a slab in our DFT code (120 atoms): 125 s on 16 vCPUs (AMD EPYC).", "a run of our DFT code that needed more memory, 2 runs (120 to 146 atoms): 345 to 2,080 s each on 16 vCPUs (AMD EPYC, Intel Xeon).", "rev-vdW-DF2 single point on a slab in our DFT code, with a search for lower electronic states, 2 runs (120 to 146 atoms): 644 to 1,102 s each on 32 vCPUs (AMD EPYC, Intel Xeon).", "r²SCAN+rVV10 single point on a slab in our DFT code, with a search for lower electronic states (120 atoms): 994 s on 16 vCPUs (Intel Xeon).", "optB88-vdW single point on a slab in our DFT code, with a search for lower electronic states (120 atoms): 323 s on 16 vCPUs (Intel Xeon).", "RPBE single point on a slab in our DFT code, with a search for lower electronic states (120 atoms): 226 s on 16 vCPUs (Intel Xeon).", "rev-vdW-DF2 single point on a slab in our DFT code, with a search for lower electronic states (120 atoms): 122 s on 16 vCPUs (AMD EPYC).", "searches for saddles and their ends with a learned potential, and not DFT (146 atoms): 34 s on one shared H100.", "rev-vdW-DF2 search for a saddle and its ends in our DFT code, with the learned potential PET-MAD choosing the steps (146 atoms): 1,966 s on 32 vCPUs (AMD EPYC).", "rev-vdW-DF2 relaxation of a held top in our DFT code, with the learned potential PET-MAD choosing the steps (146 atoms): 495 s on 16 vCPUs (AMD EPYC).", "r²SCAN+rVV10 single point on a slab in our DFT code, with a search for lower electronic states (146 atoms): 884 s on 32 vCPUs (AMD EPYC).", "optB88-vdW single point on a slab in our DFT code, with a search for lower electronic states (146 atoms): 672 s on 32 vCPUs (AMD EPYC).", "RPBE single point on a slab in our DFT code, with a search for lower electronic states (146 atoms): 705 s on 32 vCPUs (AMD EPYC).", "rev-vdW-DF2 force constants of an adsorbate by finite differences in our DFT code, 5 runs (146 atoms): 2,756 to 6,324 s each on 16 vCPUs (AMD EPYC, Intel Xeon)."]}